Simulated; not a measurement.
{"what": "Modifying a surface, as before an etch: added HF, on hydroxylated anatase TiO₂(001), with 4.7 terminal OH per nm²", "coverage": "1 HF molecule in the cell, which is 0.8 per nm², or 1/9 for each (1×1) cell of the unreconstructed face", "series": "The coverage changes, through 1, 2, 4, 6 and 8 in the cell.", "method": "Plane-wave PAW DFT in our DFT code, with a smooth cutoff centred on 570 eV, a Γ-centred 2×2 mesh, a dipole correction, and Gaussian smearing of 0.02 eV, extrapolated to zero. Slabs and gases were relaxed in r²SCAN+rVV10. RPBE, rev-vdW-DF2 and HSE06 are single points on the r²SCAN+rVV10 structures and lattice, and of those only rev-vdW-DF2 has dispersion. The cell keeps the untreated lattice, so a modified layer can be strained. Energies have no zero-point, thermal or spin–orbit terms, and none is a barrier. Each slab's energy had a search for lower electronic states, spin-polarised ones included (a lighter one in HSE06). Each gas is the lowest of a few shapes, in each functional's own lowest spin, which needn't be the measured ground state.", "starting_surface": "Ti₃₆H₁₂O₇₈, over 128.3 Å². The slab was cut from the bulk crystal, with 4 trilayers, of which the lowest 2 are held. Split water has opened every third row of its Ti–O–Ti bridges, at places that were sought with the learned potential PET-MAD and ranked in r²SCAN+rVV10. Its back has the same ending, which is held too. The spacing of the opened rows is this cell's, and the slab leaves out the real clean face's reconstruction. One OH in six gives no hydrogen bond.", "search": "Basin hopping with short anneals, on the learned potentials PET-MAD-XS and PET-MAD-S (1.6), which have no spin, tried 3,867 structures, with the added atoms on the surface, in its bonds and beneath it. The lowest structures with other added elements were also tried here, first on a learned potential. The surface's own atoms could move, but none was added or lost. A structure didn't count if a molecule had come off (but for a hydride that hydrogen bonds hold), if two like added atoms had bonded, if one lay among the held atoms, or if it stood over 6 Å above the starting top. DFT calculated 16 of them and relaxed 14, with PET-MAD-S choosing the optimiser's steps. The lowest in this cell needn't be the real surface's form, nor one that it can reach.", "known_errors": "This surface's values haven't been checked against measurements. On elemental metals, r²SCAN+rVV10 overbound 14 measured adatoms by a mean 12% of their bonds (0.41 eV), and RPBE erred by 5%. Against nine measured enthalpies of reactions among main-group gases, the bare electronic energies were off by a mean 2% (0.16 eV) in r²SCAN+rVV10, 8% in RPBE, 5% in rev-vdW-DF2 and 2% in HSE06. Against four of tungsten's fluorides, which also lack spin–orbit coupling, r²SCAN+rVV10 overbound by a mean 7% (0.9 eV). Removal energies haven't been checked against measurements, and aren't etch rates. They can jump by several eV between coverages, with how well the hole heals. Of about 1,600 whose remaining atoms another calculation also reached, a fifth were over 10% lower with the rest in its lowest known form. RPBE's removal energies can be far below the others'. In one test each on Si, TiN and HfO₂, relaxing the slabs in RPBE at its own volume raised them by 1, 5 and 19% (up to 0.65 eV), which closed under a fifth of that difference. A second search, twice as hard and from another seed, ended over 0.05 eV a cell above or below the first in 3 of 78 plain overlayers, and in 33 of 76 rebuilt layers. Those 33 differed by a median 3% of the mean reaction energy (0.04 eV), and four by over 10%. On the same structures and one k-point, VASP differed from our DFT code by a mean 0.7% in both 173 reaction energies (0.01 eV) and 100 removal energies (0.03 eV). Lower structures can still have been missed. A rebuilt layer's shift of levels depends on the structure that its search ended in, which all the methods share. In 76 such layers a second search moved it by a mean 22% (0.24 eV) in r²SCAN+rVV10, and by up to 2 eV, with a change of sign. It moved 78 plain overlayers' shifts by a mean 4%, and seven of those by 0.05 to 0.5 eV.", "lowest_structure_in_r²SCAN+rVV10": "Back bonds broken in the cell: 1. Added atoms that lie beneath a neighbour, other than H on N, O or a halogen: 0. Still whole: 0 of the 1 HF. Formed, and still on the surface: 1 H₂O (1 bonded to an atom of the surface).", "reaction_energies_eV (negative is downhill)": [{"reaction": "HF(g) → HF(surface, split or whole)", "mean_from_the_starting_surface": {"r²SCAN+rVV10": -1.3, "RPBE": -0.8, "rev-vdW-DF2": -1.13, "HSE06": -1.07}, "methods_on_its_sign": "they agree"}], "taking_off_an_atom": {"about": "The energy to take one atom of the surface into the gas, alone or with ligands from within 5 Å. PET-MAD-S ranked up to 12 unlike atoms that have enough within that reach, mostly with only their own and the nearest others, and DFT relaxed what the easiest of those left behind. That had no further search, so each value is an upper bound on its reaction's energy in this cell. A lone atom was taken from a modified site. Bonds and moves are net changes, since a like atom can drop into the hole. Only these products were tried.", "from_this_surface": [{"leaves_as": "H₂O(g)", "its_unpaired_electrons_in_r²SCAN+rVV10": 0, "energy_eV": {"r²SCAN+rVV10": 0.89, "RPBE": 0.22, "rev-vdW-DF2": 0.73, "HSE06": 0.61}, "methods_on_the_sign": "they agree", "bonds_cut": {"Ti–O": 1}, "its_ligands": "It had 2 of its 2 ligands already.", "atoms_tried": 12, "largest_move_of_the_rest_Å": 0.62}]}, "the_modified_layer": {"about": "All in r²SCAN+rVV10, as means over each group. For the surface's own atoms, two numbers are the values before and after the modification. Bonds are judged by distance. A back bond joins two of the starting surface's atoms, other than H and terminal groups, and counts as broken once it's 25% longer or another atom has gone into it. ICOHP (more negative for a stronger covalent bond, and not a bond energy) and the bond order ICOBI come from our DFT code's own, still provisional projection, and compare only between bonds of the same elements. Bader's charges are left out where their basins are in doubt. Löwdin's depend on the projection, and show only trends.", "added_atoms": [{"atoms": "1 F, bonded to 1 Ti", "height_over_those_Å": 1.61, "Bader_charge_e": -0.68, "Löwdin_charge_e": -0.46, "F–Ti": {"length_Å": 1.817, "ICOHP_eV": -5.27, "ICOBI": 0.72}}, {"atoms": "1 H, bonded to 1 O", "height_over_those_Å": 0.28, "Bader_charge_e": 0.61, "Löwdin_charge_e": 0.44, "H–O": {"length_Å": 0.965, "ICOHP_eV": -9.15, "ICOBI": 0.79}}], "lowest_and_highest_added_atom_over_the_starting_top_Å": [-0.7, -0.02], "mean_distance_to_the_nearest_like_added_atom_Å": {"H": 11.33, "F": 11.33}, "the_surface's_atoms": [{"atoms": "1 O, bonded to 1 H of the added atoms", "rise_Å": 0.58, "Bader_charge_e": [-1.17, -1.19], "change_of_Löwdin_charge_e": 0.01}, {"atoms": "1 Ti, bonded to 1 F of the added atoms", "rise_Å": 0.0, "Bader_charge_e": [2.32, 2.34], "change_of_Löwdin_charge_e": 0.01, "back_bonds_an_atom": {"before": 4.0, "kept": 3.0, "broken": 1.0}, "kept_back_bonds": {"to": "O", "length_Å": [1.958, 1.966], "ICOHP_eV": [-4.07, -3.97], "ICOBI": [0.601, 0.582]}}], "broken_back_bonds_in_the_cell": 1}, "levels_eV": {"about": "The edges are the highest filled and lowest empty levels on the mesh, from the vacuum over the top face. The whole slab's are often states of its untreated back, so the upper half's take only levels with a third or more of their weight above about the starting slab's middle, and can jump by 1 eV or more as a level crosses that share. They are a thin slab's, which may be surface states, and aren't the bulk's ionisation energy or electron affinity.", "edges": {"r²SCAN+rVV10": {"before": {"whole_slab": [-7.97, -5.15], "upper_half": [-7.97, -5.15]}, "after": {"whole_slab": [-7.81, -4.98], "upper_half": [-7.81, -4.98]}}, "HSE06": {"before": {"whole_slab": [-8.77, -4.8], "upper_half": [-8.77, -4.8]}, "after": {"whole_slab": [-8.61, -4.63], "upper_half": [-8.61, -4.63]}}}, "rise_of_the_vacuum_level_over_the_held_atoms'_potential": {"r²SCAN+rVV10": -0.17, "RPBE": -0.16, "rev-vdW-DF2": -0.16, "HSE06": -0.17}}, "other_structures": {"others_that_r²SCAN+rVV10_relaxed_to_within_0.01_to_0.2_eV_a_cell": 6, "some_with_other_sites_or_bonds (which needn't be the next lowest)": [{"r²SCAN+rVV10_energy_above_this_one_eV_a_cell": 0.06, "added_atoms": "1 F bonded to 2 Ti; 1 H bonded to 1 O. Broken bonds of the surface's own: 1."}, {"r²SCAN+rVV10_energy_above_this_one_eV_a_cell": 0.09, "added_atoms": "1 F bonded to 2 Ti; 1 H bonded to 1 O. Broken bonds of the surface's own: 0."}]}, "structure": {"about": "Relaxed in r²SCAN+rVV10, in Cartesian Å, and without its 90 deepest atoms.", "cell": [[11.325, 0.0, 0.0], [0.0, 11.325, 0.0], [0.0, 0.0, 31.0]], "added": ["H 2.81 0.96 13.77", "F 3.72 6.18 13.09"], "others": ["H 8.01 2.09 13.83", "O 2.89 1.88 13.49", "H 1.97 2.22 13.46", "H 3.76 7.82 13.23", "H 10.06 5.00 13.20", "O 7.55 2.45 13.06", "H 7.62 4.03 13.05", "H 0.02 3.43 13.03", "O 3.79 8.77 13.01", "O 0.18 2.44 13.00", "O 7.74 5.01 12.93", "O 10.99 4.96 12.92", "O 7.53 7.76 12.11", "O 0.01 11.09 12.10", "O 7.55 11.10 12.07", "O 0.06 7.75 12.06", "O 3.89 0.06 12.00", "O 3.83 3.65 11.84", "Ti 7.54 6.06 11.52", "Ti 3.80 9.69 11.51", "Ti 11.30 1.45 11.51", "Ti 7.53 1.44 11.50", "Ti 3.78 5.33 11.48", "Ti 0.00 6.06 11.47", "Ti 3.74 1.81 11.45", "Ti 7.55 9.40 11.33", "Ti 0.03 9.42 11.33", "O 1.87 5.66 11.10", "O 5.63 5.78 11.09", "O 9.43 1.73 11.08", "O 5.69 1.81 11.06", "O 1.92 9.47 11.02", "O 9.44 5.96 11.01", "O 5.66 9.42 11.00", "O 1.86 1.71 11.00", "O 9.45 9.43 10.99"]}, "run_times": ["r²SCAN+rVV10 relaxation of the starting surface in our DFT code, with other functionals' single points (126 atoms): 705 s on 16 vCPUs (AMD EPYC).", "r²SCAN+rVV10 relaxations of a gas in our DFT code, with other functionals' single points, 2 runs (2 to 3 atoms): 800 to 1,851 s each on 8 vCPUs (AMD EPYC).", "r²SCAN+rVV10 relaxations with the treatment undone, in our DFT code (126 atoms): 137 s on 16 vCPUs (AMD EPYC).", "HSE06 single points in our DFT code, from r²SCAN+rVV10's states (126 atoms): 58 s on one H100.", "basin hopping on the learned potentials PET-MAD-XS and PET-MAD-S (1.6), 2 runs (128 atoms): 2,105 to 2,149 s each on 16 vCPUs (AMD EPYC).", "r²SCAN+rVV10 relaxations of a coverage's candidates in our DFT code, with other functionals' single points (128 atoms): 4,285 s on 16 vCPUs (AMD EPYC).", "relaxations with a learned potential, and not DFT (128 atoms): 3 s on one shared H100.", "r²SCAN+rVV10 relaxations of the surfaces that products leave behind, in our DFT code, with other functionals' single points (125 atoms): 932 s on 16 vCPUs (Intel Xeon).", "HSE06 single points in our DFT code, from r²SCAN+rVV10's states (128 atoms): 79 s on one H200."]}